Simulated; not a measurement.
{"material": "amorphous SiO₂/largely crystalline HfO₂ with an oxide layer of 75% Nb and 25% Ga", "family": "dipole layers between amorphous silica and largely crystalline hafnia", "design": {"dopant": "Ga", "codopant": "Nb", "share": 75}, "added_cations_1e14_per_cm2": {"Ga": 1.81, "Nb": 5.44}, "method": "Learned potentials made this structure. NEP89 quenched the two films, and PET-MAD relaxed them, and then, with every mass set to 25 u, melted the middle of the stack at 5000 K, held it at 3200 K for 4.5 ps, cooled it to 1400 K in 9 ps and then to 100 K, and relaxed it. r²SCAN at 500 eV (PAW, Γ point, dipole correction) then relaxed it for up to 12 steps, towards 0.12 eV/Å. Atoms tagged 0 stayed where the potentials put them, and those tagged 2 moved as one body. The undoped stacks' and crystalline oxides' values were calculated beforehand in the DFT code, with the same PAW files. A threshold shift is the vacuum step of a blank, which is the same stack with a layer of HfO₂, less this stack's.", "check_against_measurements": "This method missed its check: for six elements, differences between mean shifts were 0.32 V off, where 0.25 was allowed and predicting no change gives 0.44. That supports a large change's direction, and not its size. The other quantities are unchecked. No measured shift was compared for Ga. No measured shift was compared for Nb.", "limits": "There is no silicon channel, gate metal or fixed charge, and the layer was put at the interface by hand. The potentials have no explicit long-range electrostatics. PET-MAD's energies favour large dipoles more than r²SCAN's do, so it probably exaggerates differences between layers. The slab's free faces can set its gap. The melt's height is fixed by an assumed volume for each oxide, which the added thickness mostly repeats.", "note": "This is one small glass. Its step scatters from glass to glass by 0.6 to 1.2 V, depending on the layer, so only the mean of many is a prediction. A state's shares are as the DFT code divides it among the atoms, and another division would give other shares.", "zero_of_the_shifts": "The blank only adds HfO₂ to HfO₂, which should shift nothing, yet its vacuum step lies 0.26 ± 0.05 V from that of the stack with no layer, for an unknown cause. So the zero of these shifts is unsure by about that much, and those from the blank were mostly more negative than the measured ones. This layer's mean shift is negative from the blank and positive from the stack with no layer, so the calculation doesn't show which way it moves a threshold.", "threshold_shift_of_all_cells_V": {"mean": -0.053, "standard_error": 0.064, "cells": 125, "mean_from_the_stack_with_no_layer": 0.201}, "r2SCAN": {"vacuum_step_hafnia_less_silica_eV": -2.412, "slab_gap_eV": 3.477, "highest_filled_state_shares": {"O": 0.95, "Si": 0.0, "Hf": 0.02, "Nb": 0.03, "Ga": 0.0}, "lowest_empty_state_shares": {"O": 0.29, "Si": 0.0, "Hf": 0.03, "Nb": 0.64, "Ga": 0.03}, "threshold_shift_V": 0.768, "largest_force_left_eV_per_angstrom": 0.09, "dopants": {"Ga": {"effective_coordination_number": 3.86, "oxygen_bond_angstrom": 1.847, "share_of_its_oxygens_on_Si": 0.12, "share_of_its_oxygens_on_Hf": 0.25}, "Nb": {"effective_coordination_number": 4.96, "oxygen_bond_angstrom": 1.942, "share_of_its_oxygens_on_Si": 0.2, "share_of_its_oxygens_on_Hf": 0.44}}, "Si_O_Si_bridges": 45, "oxygens_on_one_Si": 6, "O_O_bonds": 0}, "structure_from_the_learned_potentials": {"cell_angstrom": [10.5, 10.5, 29.0], "elements": "O Si Si O O Si Si O O Si O O Si O O O O O Si O O O O O O O O O Si O O Si O O O Si Si O O O Si O O O Si O O Si O O Si Si Si O Si O O O O Si O O Si Si Si O Si Si O O O O O O Hf O Hf Hf O O O O Hf Hf O Hf O O O O O O Hf Hf O O Hf Hf O O Hf O O Hf Hf O O O O Hf Hf O O Hf O O Hf O O O O O Hf O O Hf O Hf O Hf O O O O Hf O O O Hf O O O O Hf O Nb O O O O O O O Ga O Nb O O Nb Nb O O Nb O O O O O Ga Nb", "tags": "01110100000101101000111101010101000000001111011110100011100101011101100111221122212122111222121122112212222111121121112212121211122222121122112111111111111111111111111111", "positions_angstrom": [[0.079, 10.281, 7.438], [6.157, 1.486, 11.035], [8.263, 5.67, 10.426], [0.998, 3.815, 9.635], [1.404, 2.57, 7.234], [7.176, 3.291, 8.874], [5.028, 10.358, 6.802], [2.867, 2.865, 5.124], [10.083, 4.404, 7.458], [9.795, 4.608, 5.846], [2.537, 8.238, 8.206], [8.634, 2.777, 9.394], [1.362, 2.436, 5.613], [8.755, 9.058, 8.683], [3.148, 9.787, 10.107], [9.0, 10.304, 5.279], [9.052, 6.737, 9.533], [5.268, 10.115, 8.381], [1.043, 3.939, 8.034], [8.203, 4.44, 5.495], [7.321, 6.311, 11.573], [9.519, 4.912, 11.145], [10.258, 2.567, 11.572], [0.527, 8.649, 9.85], [4.459, 1.349, 6.499], [0.387, 9.817, 14.458], [0.972, 0.906, 5.222], [4.972, 7.929, 10.169], [0.024, 10.211, 5.8], [1.568, 4.619, 12.069], [4.045, 9.175, 6.269], [4.308, 2.319, 13.452], [6.815, 3.069, 7.278], [0.403, 8.743, 5.279], [2.076, 5.134, 7.639], [9.358, 0.05, 8.49], [3.682, 5.298, 7.861], [0.218, 3.483, 5.086], [10.279, 6.094, 5.396], [7.656, 1.917, 5.159], [4.002, 6.639, 10.546], [4.72, 5.667, 18.281], [2.846, 8.868, 14.566], [1.113, 1.943, 14.972], [0.621, 7.326, 6.019], [4.09, 5.48, 9.411], [5.111, 2.088, 12.089], [4.771, 9.55, 9.852], [5.686, 10.442, 10.834], [2.228, 7.192, 5.809], [2.557, 7.366, 15.147], [4.264, 2.882, 5.97], [7.805, 0.562, 6.024], [8.265, 0.832, 7.569], [9.086, 1.886, 10.68], [6.074, 2.398, 9.683], [7.27, 4.834, 9.404], [6.435, 10.212, 6.02], [4.238, 3.925, 7.227], [2.918, 5.108, 12.877], [4.31, 6.599, 7.107], [2.506, 7.268, 10.627], [3.308, 7.849, 6.818], [0.375, 4.028, 11.134], [2.128, 8.556, 9.724], [9.764, 0.625, 9.92], [7.058, 3.302, 5.707], [9.888, 7.925, 8.904], [4.089, 5.822, 11.951], [5.545, 3.432, 5.09], [0.199, 7.421, 7.604], [7.734, 1.488, 11.497], [9.685, 7.297, 20.277], [8.58, 5.321, 14.255], [4.196, 3.778, 22.388], [0.314, 3.781, 23.863], [5.851, 9.063, 19.758], [3.247, 7.313, 18.472], [5.611, 5.533, 21.906], [3.082, 5.528, 22.1], [2.756, 0.276, 23.911], [7.438, 9.093, 18.184], [6.86, 2.027, 23.489], [0.754, 5.526, 19.78], [8.333, 5.528, 22.101], [6.86, 9.026, 23.489], [4.59, 9.088, 18.233], [5.356, 2.102, 14.729], [4.457, 7.313, 20.226], [8.005, 7.276, 23.913], [5.565, 3.781, 23.861], [5.609, 2.031, 21.903], [3.348, 3.836, 18.362], [1.611, 9.025, 23.49], [6.934, 0.234, 20.012], [9.886, 5.656, 18.255], [1.61, 5.527, 23.491], [4.197, 7.278, 22.39], [6.775, 3.814, 13.304], [9.837, 3.778, 20.155], [1.61, 2.027, 23.489], [0.315, 0.28, 23.862], [5.944, 9.761, 15.541], [9.448, 3.778, 22.389], [9.447, 7.279, 22.389], [0.314, 7.282, 23.865], [0.36, 2.031, 21.905], [7.493, 5.213, 18.94], [2.186, 5.511, 18.248], [8.466, 7.162, 18.627], [5.848, 5.706, 19.888], [3.083, 9.027, 22.101], [2.108, 8.95, 18.284], [8.84, 3.854, 18.335], [8.006, 0.276, 23.912], [7.566, 2.486, 19.165], [8.396, 0.501, 18.553], [4.743, 3.77, 20.084], [2.755, 7.274, 23.913], [3.082, 2.029, 22.1], [1.895, 3.81, 20.063], [8.332, 9.028, 22.101], [3.104, 0.238, 18.404], [2.756, 3.777, 23.914], [1.773, 7.267, 20.038], [9.446, 0.278, 22.388], [9.67, 0.183, 20.163], [5.769, 1.901, 19.806], [4.386, 0.296, 20.212], [4.196, 0.278, 22.388], [5.564, 0.282, 23.862], [0.361, 5.532, 21.906], [8.332, 2.029, 22.099], [5.564, 7.281, 23.864], [0.627, 8.984, 19.764], [0.361, 9.031, 21.905], [6.988, 1.208, 17.108], [9.984, 8.607, 18.101], [6.861, 5.527, 23.49], [5.611, 9.031, 21.906], [7.006, 7.394, 20.053], [3.659, 7.008, 16.32], [8.006, 3.777, 23.913], [0.784, 2.094, 19.791], [2.196, 2.149, 18.245], [7.914, 3.694, 14.763], [5.694, 6.128, 14.474], [3.609, 3.772, 13.485], [1.104, 0.088, 16.662], [1.086, 7.527, 15.872], [9.969, 1.965, 18.188], [2.527, 6.175, 14.036], [4.043, 4.18, 16.454], [6.99, 8.56, 16.374], [9.422, 3.556, 16.398], [10.309, 8.954, 16.068], [8.839, 1.99, 14.58], [1.701, 0.28, 19.946], [5.337, 5.549, 16.216], [5.456, 0.936, 16.189], [8.67, 8.182, 15.693], [6.654, 6.88, 17.036], [2.131, 0.157, 14.908], [9.145, 0.132, 16.585], [4.707, 1.815, 18.082], [3.225, 1.114, 13.65], [6.764, 4.2, 16.24], [3.535, 0.418, 16.327], [6.971, 5.687, 13.197], [10.104, 1.743, 15.992]]}, "structure_after_r2SCAN": {"cell_angstrom": [10.5, 10.5, 29.0], "elements": "O Si Si O O Si Si O O Si O O Si O O O O O Si O O O O O O O O O Si O O Si O O O Si Si O O O Si O O O Si O O Si O O Si Si Si O Si O O O O Si O O Si Si Si O Si Si O O O O O O Hf O Hf Hf O O O O Hf Hf O Hf O O O O O O Hf Hf O O Hf Hf O O Hf O O Hf Hf O O O O Hf Hf O O Hf O O Hf O O O O O Hf O O Hf O Hf O Hf O O O O Hf O O O Hf O O O O Hf O Nb O O O O O O O Ga O Nb O O Nb Nb O O Nb O O O O O Ga Nb", "tags": "01110100000101101000111101010101000000001111011110100011100101011101100111221122212122111222121122112212222111121121112212121211122222121122112111111111111111111111111111", "positions_angstrom": [[0.079, 10.281, 7.438], [6.187, 1.454, 10.988], [8.286, 5.66, 10.392], [1.005, 3.789, 9.628], [1.404, 2.57, 7.234], [7.199, 3.275, 8.859], [5.028, 10.358, 6.802], [2.867, 2.865, 5.124], [10.083, 4.404, 7.458], [9.795, 4.608, 5.846], [2.537, 8.238, 8.206], [8.66, 2.773, 9.389], [1.362, 2.436, 5.613], [8.762, 9.06, 8.702], [3.163, 9.77, 10.118], [9.0, 10.304, 5.279], [9.068, 6.714, 9.491], [5.268, 10.115, 8.381], [1.043, 3.939, 8.034], [8.203, 4.44, 5.495], [7.361, 6.324, 11.54], [9.538, 4.905, 11.125], [10.263, 2.562, 11.576], [0.538, 8.628, 9.862], [4.459, 1.349, 6.499], [0.434, 9.777, 14.338], [0.972, 0.906, 5.222], [4.991, 7.914, 10.16], [0.024, 10.211, 5.8], [1.584, 4.592, 12.041], [4.045, 9.175, 6.269], [4.339, 2.276, 13.37], [6.815, 3.069, 7.278], [0.403, 8.743, 5.279], [2.076, 5.134, 7.639], [9.358, 0.05, 8.49], [3.682, 5.298, 7.861], [0.218, 3.483, 5.086], [10.279, 6.094, 5.396], [7.656, 1.917, 5.159], [4.022, 6.625, 10.532], [4.774, 5.596, 18.16], [2.916, 8.796, 14.47], [1.218, 1.892, 14.896], [0.621, 7.326, 6.019], [4.099, 5.465, 9.405], [5.144, 2.11, 12.01], [4.781, 9.534, 9.844], [5.704, 10.413, 10.831], [2.228, 7.192, 5.809], [2.615, 7.304, 15.064], [4.264, 2.882, 5.97], [7.805, 0.562, 6.024], [8.265, 0.832, 7.569], [9.104, 1.873, 10.67], [6.107, 2.352, 9.638], [7.278, 4.813, 9.399], [6.435, 10.212, 6.02], [4.238, 3.925, 7.227], [2.95, 5.052, 12.818], [4.31, 6.599, 7.107], [2.528, 7.253, 10.622], [3.308, 7.849, 6.818], [0.385, 4.01, 11.116], [2.14, 8.545, 9.727], [9.791, 0.624, 9.912], [7.058, 3.302, 5.707], [9.898, 7.925, 8.902], [4.121, 5.78, 11.919], [5.545, 3.432, 5.09], [0.199, 7.421, 7.604], [7.752, 1.457, 11.472], [9.728, 7.213, 20.143], [8.671, 5.301, 14.196], [4.236, 3.694, 22.253], [0.354, 3.696, 23.727], [5.893, 8.992, 19.619], [3.289, 7.224, 18.349], [5.652, 5.448, 21.77], [3.122, 5.443, 21.965], [2.796, 0.192, 23.775], [7.487, 9.031, 18.05], [6.9, 1.943, 23.353], [0.791, 5.443, 19.645], [8.373, 5.444, 21.965], [6.901, 8.942, 23.353], [4.645, 9.014, 18.093], [5.398, 2.061, 14.627], [4.504, 7.236, 20.097], [8.045, 7.192, 23.777], [5.605, 3.696, 23.725], [5.649, 1.946, 21.768], [3.396, 3.763, 18.235], [1.651, 8.941, 23.354], [6.975, 0.162, 19.863], [9.93, 5.574, 18.114], [1.651, 5.442, 23.355], [4.238, 7.194, 22.254], [6.887, 3.781, 13.236], [9.873, 3.699, 20.016], [1.651, 1.943, 23.353], [0.355, 0.196, 23.726], [5.986, 9.699, 15.431], [9.488, 3.694, 22.253], [9.487, 7.195, 22.253], [0.354, 7.198, 23.729], [0.4, 1.947, 21.769], [7.551, 5.143, 18.84], [2.23, 5.422, 18.124], [8.511, 7.087, 18.49], [5.898, 5.639, 19.762], [3.123, 8.942, 21.965], [2.157, 8.861, 18.165], [8.868, 3.782, 18.198], [8.046, 0.192, 23.776], [7.611, 2.412, 19.046], [8.45, 0.435, 18.419], [4.79, 3.691, 19.948], [2.796, 7.19, 23.778], [3.122, 1.945, 21.964], [1.937, 3.733, 19.949], [8.372, 8.944, 21.965], [3.144, 0.151, 18.266], [2.797, 3.693, 23.778], [1.817, 7.178, 19.91], [9.486, 0.194, 22.252], [9.711, 0.103, 20.032], [5.816, 1.824, 19.676], [4.429, 0.216, 20.082], [4.236, 0.194, 22.252], [5.604, 0.198, 23.726], [0.402, 5.448, 21.77], [8.373, 1.945, 21.963], [5.604, 7.197, 23.728], [0.674, 8.898, 19.628], [0.401, 8.947, 21.769], [7.064, 1.174, 16.955], [10.036, 8.524, 17.973], [6.901, 5.442, 23.354], [5.651, 8.947, 21.77], [7.048, 7.328, 19.912], [3.714, 6.94, 16.23], [8.047, 3.692, 23.777], [0.832, 2.02, 19.659], [2.25, 2.078, 18.124], [8.039, 3.656, 14.676], [5.759, 6.083, 14.399], [3.623, 3.713, 13.437], [1.168, -0.009, 16.542], [1.134, 7.464, 15.76], [10.021, 1.894, 18.053], [2.57, 6.109, 13.982], [4.128, 4.093, 16.353], [7.03, 8.493, 16.252], [9.51, 3.484, 16.276], [10.356, 8.888, 15.928], [8.941, 1.935, 14.453], [1.74, 0.202, 19.802], [5.416, 5.472, 16.123], [5.514, 0.879, 16.067], [8.708, 8.128, 15.57], [6.712, 6.82, 16.952], [2.203, 0.083, 14.789], [9.209, 0.062, 16.464], [4.771, 1.708, 17.948], [3.282, 1.041, 13.535], [6.863, 4.161, 16.166], [3.584, 0.369, 16.203], [7.054, 5.657, 13.144], [10.185, 1.662, 15.868]]}, "run_times": ["melt and quench of 2 cells with the learned potential PET-MAD, 64 runs (170 atoms): 2,083 to 6,668 s each on 4 vCPUs (AMD EPYC, Intel Xeon).", "r²SCAN relaxation, 128 runs (170 atoms): 102 to 1,479 s each on 16 vCPUs (AMD EPYC, Intel Xeon).", "HSE06 single point, 4 runs (170 atoms): 487 to 857 s each on 16 vCPUs (AMD EPYC, Intel Xeon)."]}